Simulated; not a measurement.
{"formula": "HfS2", "space_group": "R-3m", "property": "point defect", "of": {"defect": "Hf vacancy"}, "method": {"name": "HSE06 supercell at one k-point, with the atoms held where r²SCAN+rVV10 left them after a search in PBEsol, and corrected for its size", "program": "VASP 6.6.1, with our DFT code for the band gap and the permittivities, and pydefect 0.10.1 for the correction", "known_error": "This sort of defect wasn't checked systematically, but donors' levels deeper than 0.1 eV were 0.3 eV from measured ones on average, and anion vacancies' 0.5 eV."}, "notes": ["Charges from +2 to −4 were calculated, in a supercell of 48 atoms whose images lie 10.3 Å apart. There, at one mean-value k-point, away from Γ, VASP relaxed 45 defect structures with PBEsol, and then, with r²SCAN+rVV10, the best at each charge that the defect held. A relaxation stops, often at its first step in the second functional, once it is predicted to gain under 4 meV more in the first or 8 meV in the second, and that gain is counted. One that runs out of steps may have up to 50 meV left. The size correction (after Kumagai and Oba) uses a static permittivity of 5 to 36 by axis.", "The remaining notes are on the crystal's structure and ground state.", "The gap in r²SCAN+rVV10 is typically 20 to 30% too narrow, by our tests."], "caution": "Some of these results are doubtful; see the notes after them.", "values": {"host_band_gap_eV": 1.78, "stable_charges": [2, 0, -2, -4], "transition_levels": [{"charges": "+2/0", "above_valence_band_eV": 0.52, "below_conduction_band_eV": 1.26}, {"charges": "0/-2", "above_valence_band_eV": 1.13, "below_conduction_band_eV": 0.65}, {"charges": "-2/-4", "above_valence_band_eV": 1.53, "below_conduction_band_eV": 0.25}]}, "structure": {"cell": {"a": 3.633, "c": 18.021}, "sites": [["Hf", "3a", 0, 0, 0], ["S", "6c", 0, 0, 0.2536]], "relaxed_in": "r²SCAN+rVV10", "starting_structure": "a calculated one from the Alexandria database"}, "ground_state": {"method": "r²SCAN+rVV10", "program": "our DFT code", "energy_above_hull_meV_per_atom": 7, "magnetic_order": "none"}, "notes_on_the_results": {"notes": ["VASP then ran HSE06 on eight of the defect's structures and on the perfect cell, with the atoms held. Those are the states that were stable in r²SCAN or might become so, and the hybrid hasn't tested any other charge. The valence-band top is the perfect cell's highest level, moved by r²SCAN's step from its k-point to the true top, and the gap of 1.8 eV is HSE06's by our DFT code. These values leave out spin–orbit coupling, which hardly changes the ground state's gap.", "A hybrid can put a charge's structures and spins in another order than r²SCAN+rVV10 does, and tends to favour bonds between anions. So any other one that r²SCAN+rVV10 had relaxed was to be repeated too, if by r²SCAN+rVV10's differences of energy it would come within 0.2 eV of being stable in HSE06, or within 0.8 eV where it has more such bonds than r²SCAN+rVV10's choice. That added one run, at a charge of 0, but that changes none of the stable states.", "As the Fermi level rises through the gap, the defect's charge goes from +2 to 0, then −2, then −4. (+2/0) lies 0.52 eV above the valence-band top and 1.26 eV below the conduction-band bottom. It takes more than one electron at once (negative U), and there the charge +1 lies 0.28 eV higher. (0/−2) lies 1.13 eV above the valence-band top and 0.65 eV below the conduction-band bottom. It takes more than one electron at once (negative U), and there the charge −1 lies 0.38 eV higher. (−2/−4) lies 1.53 eV above the valence-band top and 0.25 eV below the conduction-band bottom. It takes more than one electron at once (negative U), and there the charge −3 lies 0.40 eV higher.", "At a charge of −4, its 6 nearest S (at first 2.54 Å away) move about 0.1 Å outwards. At a charge of −2, its 6 nearest S (at first 2.54 Å away) move by up to 0.3 Å outwards and 0.7 Å inwards, and two S have formed a bond of 2.12 Å. At a charge of 0, one S atom nearby moves 2.0 Å, into the empty site, and then has 2 S at 2.13 Å. At a charge of +2, one S atom nearby moves 2.8 Å, into the empty site, and then has 3 S at 2.08 to 2.31 Å.", "At a charge of −2 or above, the vacancy's holes can bond the anions around it in many ways. So further starting structures brought those anions together, or moved one towards the empty site. The most promising new structures, if any, were also relaxed in r²SCAN+rVV10, and count where it finds them clearly lower. A still lower one isn't ruled out. That near the conduction-band bottom, and at so high a charge, (−2/−4) may not lie in the gap at all, given the error of the correction for the cell's size.", "At a charge of +2 it has in effect become S on Hf's site beside a vacancy of S. No barrier to that change was calculated, so a plain vacancy may persist, with other levels. Only the nearest neighbours are listed, so longer bonds may be left out.", "The remaining notes are on the crystal's structure and ground state.", "The crystal lies 7 meV per atom above another structure of this formula, in space group P-3m1."]}, "run_times": {"this_property": ["Our DFT code, r²SCAN single point, 2 runs (3 atoms): 3 s (196 k-points) and 4 s (500 k-points) on 4 vCPUs (AMD EPYC).", "Our DFT code, r²SCAN single point with band energies, 3 runs (3 atoms): from 5 s (196 k-points, bands at 16 k-points) to 6 s (196 k-points, bands at 99 k-points) on 4 vCPUs (AMD EPYC), summing to 16 s.", "Our DFT code, HSE06 single point with band energies (3 atoms, 256 k-points, bands at 3 k-points): 31 s on 16 vCPUs (AMD EPYC).", "Our DFT code, r²SCAN DFPT Γ-point phonons, permittivity and Born charges with their ground state (3 atoms, 242 k-points, further k-points of its own for the field's response): 21 s on 4 vCPUs (AMD EPYC).", "pydefect, finite-size charge corrections, 56 runs: 2 to 5 s each on 4 vCPUs, summing to 2.5 min.", "Its runs, timed or not, include those on the perfect crystal, and the semilocal search for the defect's structures."]}}